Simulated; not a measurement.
{"formula": "PbTiO3", "space_group": "P2_1/m", "property": "band gap", "method": {"name": "HSE06, without phonons or spin–orbit coupling, but for the values that name the coupling", "program": "dft"}, "notes": ["HSE06's band edges were sought on its k-mesh, at points where the ground state's bands lie at or near their edges, and where its own levels pointed to a narrower gap. So a place that symmetry doesn't fix is usually taken from those bands, and is only rough.", "The change that spin–orbit coupling makes to the gap is from HSE06 made self-consistent with it.", "Coordinates of k are in the reciprocal axes of the conventional cell."], "caution": "The crystal's structure or ground state is in some doubt; see the notes after the results.", "values": {"band_gap_eV": 4.03, "gap_type": "indirect", "valence_top_at": "zone-boundary point k = (0.5, 0, 0)", "conduction_bottom_at": "near k = (0.44, 0, 0.19)", "least_direct_gap_eV": 4.07, "least_direct_gap_at": "zone-boundary point k = (0.5, 0, 0)", "band_gap_with_spin_orbit_eV": 3.82, "gap_type_with_spin_orbit": "indirect, but nearly direct", "least_direct_gap_with_spin_orbit_eV": 3.84}, "structure": {"cell": {"a": 6.2, "b": 3.839, "c": 6.677, "beta": 106.03}, "sites": [["Pb", "2e", 0.0757, 0.25, 0.2832], ["Ti", "2e", 0.4552, 0.25, 0.8094], ["O", "2e", 0.1678, 0.25, 0.6315], ["O", "2e", 0.5461, 0.25, 0.1196], ["O", "2e", 0.6721, 0.25, 0.687]], "relaxed_in": "r²SCAN", "starting_structure": "a calculated one from the Alexandria database"}, "ground_state": {"method": "r²SCAN", "program": "dft", "energy_above_hull_meV_per_atom": 19, "band_gap_eV": 3.39, "band_gap_with_spin_orbit_eV": 3.19, "magnetic_order": "none"}, "notes_on_the_results": {"notes": ["At their nearest, the two edges' k-points lie 0.18 Å⁻¹ apart.", "The remaining notes are on the crystal's structure and ground state.", "The crystal lies 19 meV per atom above another structure of this formula, a measured one (COD 2107521) in space group P4mm."], "on_the_method": {"known_error": "In our tests on 35 oxides of early transition metals to which it gave over 4 eV, HSE06's gap was always wider than the measured one, mostly an edge of absorption, by 1.0 eV on average."}}, "run_times": {"this_property": ["HSE06 single point with band energies, 4 runs (10 atoms, 45 k-points): from 10 s (bands at 2 k-points) to 48 s (bands at 4 k-points) on 16 vCPUs, summing to 90 s.", "HSE06+SOC single point with band energies (10 atoms, 45 k-points, bands at 2 k-points): 2.9 min on 16 vCPUs (Intel Xeon).", "Together these used 70 vCPU-minutes."]}}